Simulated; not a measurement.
{"formula": "AgBiP2Se6", "space_group": "R-3", "property": "relaxed structure and ground state", "method": {"name": "optB88-vdW", "program": "VASP 6.6.1", "in_general": "The crystal is relaxed with density functional theory in VASP, a plane-wave PAW code, using optB88-vdW, a nonlocal van der Waals functional, with spin. DFT starts from a learned potential's guess (PET-MAD or PET-OMat) where that lies near the starting structure, and from the starting structure too where the guess goes far. A few collinear magnetic orders are tried wherever a moment survives, and the relaxation keeps the starting symmetry unless such an order lowers it. All this is at 0 K, for perfectly ordered crystals, without zero-point energy, spin–orbit coupling or a Hubbard U. VASP gives the energies, forces and stresses, and our own optimiser moves the atoms and the cell, with the stress corrected for the finite cutoff.", "caveats": ["Spin–orbit coupling, which is left out, may narrow or close this gap. In our tests on 266 insulators with bismuth, pooled over methods from PBE and r²SCAN to hybrids and G₀W₀, it took 0.45 eV off the gap in the median, and up to 1.7."]}, "structure": {"cell": {"a": 6.733, "c": 39.911}, "sites": [["Ag", "6c", 0, 0, 0.0956], ["Bi", "6c", 0, 0, 0.4118], ["P", "6c", 0, 0, 0.222], ["P", "6c", 0, 0, 0.2797], ["Se", "18f", 0.0058, 0.3798, 0.628], ["Se", "18f", 0.0074, 0.6427, 0.8707]], "relaxed_in": "optB88-vdW", "starting_structure": "a measured one from the Crystallography Open Database", "before_relaxation": {"space_group": "R-3", "cell": {"a": 6.652, "c": 39.615}, "sites": [["Ag", "6c", 0, 0, 0.0944], ["Bi", "6c", 0, 0, 0.412], ["P", "6c", 0, 0, 0.2221], ["P", "6c", 0, 0, 0.279], ["Se", "18f", 0.0012, 0.3761, 0.6278], ["Se", "18f", 0.0098, 0.6437, 0.8712]]}}, "values": {"volume_Å3_per_atom": 26.12, "density_g_per_cm3": 5.42, "formation_energy_eV_per_atom": -0.162, "band_gap_eV": 1.07, "least_direct_gap_eV": 1.15, "magnetic_order": "none"}, "measured": ["Measured at an unlisted temperature: a = 6.652 Å and c = 39.615 Å (Gave et al., Inorganic Chemistry, 2005; COD 4327327). The relaxed volume is 3.2% larger. In the measured cell, the relaxed fractional coordinates put every atom within 0.05 Å of its measured place."], "notes_on_the_results": {"notes": ["Relaxed AgBiP₂Se₆: space group R-3, 20 atoms in the primitive cell, 26.12 Å³ per atom, 5.42 g/cm³", "Neighbours: Ag has 6 Se (3 at 2.78 and 3 at 3.08 Å) [AgSe₆ octahedron, uneven bonds, angles 72 to 98°]. Bi has 6 Se at 2.99 Å [BiSe₆ octahedron, angles 79 to 95°]. P1 has 3 Se at 2.24 Å and 1 P at 2.30 Å. P2 has 3 Se at 2.23 Å and 1 P at 2.30 Å. Se1 has 1 P at 2.23 Å, 1 Bi at 2.99 Å and 1 Ag at 3.08 Å. Se2 has 1 P at 2.24 Å, 1 Ag at 2.78 Å and 1 Bi at 2.99 Å. The shortest Ag–Bi distance is 3.95 Å.", "The strongest bonds, judged by their lengths, form layers, and the shortest contact between those is Se–Se at 3.70 Å.", "DFT ends in this structure both from the starting structure and from a learned potential's guess.", "Formation energy: −0.162 eV per atom, from fcc Ag (space group Fm-3m), rhombohedral Bi (space group R-3m), black P (space group Cmce; measured enthalpies usually start from red P or else from white P, which lies higher) and trigonal Se (space group P3_121).", "Magnetism: no moments survive from a start with parallel spins.", "Band gap (optB88-vdW): 1.07 eV, indirect, from a point near k = (0.17, 0.17, 0) to Γ. The least direct gap is 1.15 eV, at Γ. Spin–orbit coupling, which is left out, may narrow or close this gap. In our tests on 266 insulators with bismuth, pooled over methods from PBE and r²SCAN to hybrids and G₀W₀, it took 0.45 eV off the gap in the median, and up to 1.7. Here k is in the reciprocal axes of the conventional cell."]}, "run_times": {"this_calculation": ["VASP, optB88-vdW single point, 2 runs (20 atoms, 16 k-points, spin-polarised, light settings): 47 s to 2.6 min each on 32 vCPUs.", "The learned potential PET-OMat, finite-difference Hessian to precondition DFT's relaxation, 3 runs (20 atoms): 9 to 13 s each on 4 vCPUs (AMD EPYC), summing to 35 s.", "VASP, optB88-vdW relaxation, 3 runs (20 atoms): from 3.2 min (16 k-points, 4 steps) to 8.4 min (16 k-points, 10 steps) on 32 vCPUs, summing to 15 min.", "VASP, optB88-vdW single point with band energies (20 atoms, 25 k-points, bands at 51 k-points): 4.0 min on 32 vCPUs (AMD EPYC).", "Together these used 12 vCPU-hours."]}}